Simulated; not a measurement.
{"formula": "SrIBr2", "space_group": "C2/m", "property": "effective masses", "method": {"name": "r²SCAN+rVV10 without spin–orbit coupling or phonons, as the bare bands' conductivity masses, averaged over each edge's carriers at 300 K", "program": "The DFT code and BoltzTraP2 26.3.1"}, "notes": ["A carrier's mass is the harmonic mean over directions.", "The distance to the next band is the least at one k-point, among the states within 0.1 eV of the edge.", "A density-of-states mass gives the effective density of states at 300 K, and can lie under the conductivity mass where a band isn't parabolic.", "Spin–orbit coupling on its heavy atoms can change the masses markedly.", "Values are capped at 50 mₑ. A heavier mass is only rough, and the interpolation's noise can make it far too light.", "Coordinates of k are in the reciprocal axes of the conventional cell.", "The remaining notes are on the crystal's structure and ground state.", "The gap of a halide in r²SCAN+rVV10 is typically 25 to 35% too narrow, by our tests.", "With spin–orbit coupling a gap in r²SCAN+rVV10 is usually too narrow, so it needn't be nearer the real one than the gap without."], "caution": "Some of these results are doubtful; see the notes after them.", "structure": {"cell": {"a": 19.137, "b": 4.605, "c": 8.017, "beta": 110.35}, "sites": [["Sr", "4i", 0.2242, 0, 0.2211], ["I", "4i", 0.039, 0, 0.1778], ["Br", "4i", 0.1781, 0, 0.5606], ["Br", "4i", 0.3398, 0, 0.0367]], "relaxed_in": "r²SCAN+rVV10", "starting_structure": "a calculated one from the Alexandria database"}, "values": {"electron_mass_mₑ": 8.3, "electron_masses_by_direction_mₑ": {"at 28° from the normal to the ab plane": 5.9, "along b": 7.5, "at 9° from [10−1]": 17}, "electron_density_of_states_mass_mₑ": 7.3, "effective_density_of_conduction_states_at_300_K_per_cm3": 4.9e+20, "conduction_bottom_at": "zone-boundary point k = (0, 0, 0.5)", "distance_to_the_next_conduction_band_eV": 2.62, "hole_mass_mₑ": 2.6, "hole_masses_by_direction_mₑ": {"along b": 0.89, "at 25° from [101]": 44, "at 21° from [10−1]": "over 50"}, "hole_density_of_states_mass_mₑ": 6.6, "effective_density_of_valence_states_at_300_K_per_cm3": 4.2e+20, "valence_top_at": "zone-boundary point k = (0, 0, 0.5)", "distance_to_the_next_valence_band_eV": 0.31}, "ground_state": {"method": "r²SCAN+rVV10", "program": "dft", "energy_above_hull_meV_per_atom": 71, "magnetic_order": "none"}, "notes_on_the_results": {"notes": ["Holes, whose edge lies at the zone-boundary point k = (0, 0, 0.5): 0.89 mₑ along b, 43.7 at 25° from [101] and 590 at 21° from [10−1], with a harmonic mean of 2.60. Their density-of-states mass, with all bands and valleys, is 6.59 mₑ. At the edge's own wavevector, the next band lies 0.57 eV lower. Among the states within 0.1 eV of the edge, that vertical distance falls to about 0.31 eV.", "The remaining notes are on the crystal's structure and ground state.", "The crystal's relaxation began in space group P-1 with 8 atoms in the primitive cell, and ended within 0.03 Å of the higher symmetry of space group C2/m."], "on_the_method": {"known_error": "We have no test on bands as narrow as its electrons', whose masses depend strongly on the functional, and whose real carriers often hop as small polarons, while in our tests the holes' masses of nine semiconductors were 13% off HSE06's."}}, "run_times": {"this_property": ["r²SCAN+rVV10 single point with band energies, 5 runs (8 atoms, 36 k-points): from 9 s (bands at 86 k-points) to 23 s (bands at 320 k-points) on 16 vCPUs, summing to 64 s.", "r²SCAN+rVV10 single point with band energies (8 atoms, 36 k-points, bands at 1 k-point): 9 s on 4 vCPUs (Intel Xeon).", "BoltzTraP2, band interpolation and Boltzmann transport (8 atoms, 3 bands, 611 irreducible k-points): 11 s on 4 vCPUs (AMD EPYC).", "Together these used 18 vCPU-minutes."]}}